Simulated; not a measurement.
{"formula": "Cs2CaSnCl6", "space_group": "Fm-3m", "property": "orbital make-up of the electronic states", "method": {"name": "r²SCAN+rVV10, with Löwdin's projections of the states", "program": "our DFT code", "known_error": "In our tests on 61 crystals, our DFT code and VASP agreed within 0.05 eV on a centre and 1 point on a share nine times in ten, but another choice of orbitals often changes a share by 10 to 60% of itself, and typically moves a centre by 0.1 eV, or by 0.3 for an early metal's d and 0.7 for a metal's p."}, "notes": ["Our DFT code projects the states on free atoms' orbitals, made orthogonal by Löwdin's method, and our own script averages over energy, so counts and shares are approximate.", "A shell's centre is the mean energy of the middle 80% of its filled states, over all its element's atoms, and its marks are the means around their 10% and 90% points. Its count includes its share of the bonds, so a formally empty shell has one too.", "Energies are from the valence-band top, and states are counted down to −17 eV. A shell may have gaps between its marks, so its centre is a mean and needn't be a level. Weight in a distant band can pull a mark far out, and the centre too.", "The shares of the highest filled and the lowest empty state are means over any states that are degenerate with them. Those within 0.3 eV can differ, since a flatter band nearby can outweigh that state.", "The rest of the states lies in shells that aren't named, such as most elements' outer s, or in no orbital, as between the atoms. Most metals' empty p shells aren't projected on, so their neighbours' counts and shares take in part of that weight.", "The empty d shell of Ca is projected on for the shares, and not for the counts.", "The empty d shell of Cs isn't projected on, so the other atoms' shares take in part of that weight.", "The d shell of Ca is wide enough to take in part of the neighbours' states, so its weight in the filled states can be too high.", "These states are calculated without spin–orbit coupling, which would split Cs 5p and Sn 5p.", "The remaining notes are on the crystal's structure and ground state.", "The gap of a halide in r²SCAN+rVV10 is typically 25 to 35% too narrow, by our tests.", "With spin–orbit coupling a gap in r²SCAN+rVV10 is usually too narrow, so it needn't be nearer the real one than the gap without."], "values": {"filled_shells": {"Cs 5p": {"electrons_per_atom": 6.0, "centre_eV": -7.52, "lower_mark_eV": -7.6, "upper_mark_eV": -7.5}, "Sn 5s": {"electrons_per_atom": 1.9, "centre_eV": -4.24, "lower_mark_eV": -7.7, "upper_mark_eV": -0.1}, "Sn 5p": {"electrons_per_atom": 1.3, "centre_eV": null, "lower_mark_eV": null, "upper_mark_eV": -3.4}, "Cl 3p": {"electrons_per_atom": 5.7, "centre_eV": -2.5, "lower_mark_eV": -3.8, "upper_mark_eV": -1.7}}, "shares_within_0.3_eV_of_the_valence_band_top_percent": {"Cl 3p": 56, "Sn 5s": 36, "Ca 3d": 4, "the rest": 5}, "shares_within_0.3_eV_of_the_conduction_band_bottom_percent": {"Sn 5p": 61, "Ca 3d": 9, "Cl 3p": 8, "the rest": 22}, "shares_of_the_highest_filled_state_percent": {"Cl 3p": 60, "Sn 5s": 37, "the rest": 3}, "shares_of_the_lowest_empty_state_percent": {"Sn 5p": 60, "Ca 3d": 9, "Cl 3p": 5, "the rest": 26}}, "structure": {"cell": {"a": 10.92}, "sites": [["Cs", "8c", 0.25, 0.25, 0.25], ["Ca", "4a", 0, 0, 0], ["Sn", "4b", 0.5, 0.5, 0.5], ["Cl", "24e", 0.2455, 0, 0]], "relaxed_in": "r²SCAN+rVV10", "starting_structure": "a calculated one from the Materials Project"}, "ground_state": {"method": "r²SCAN+rVV10", "program": "our DFT code", "energy_above_hull_meV_per_atom": 30, "magnetic_order": "none"}, "notes_on_the_results": {"notes": ["Part of Sn 5p lies far down, among the s bands, which pull its lower mark down to −14.7 eV, and can pull its centre too, which comes out at −5.69 eV, so neither is given as a value.", "The highest energy at which Cs 5p holds most of the states is −7.43 eV, and the next band begins 0.70 eV above that."]}, "run_times": {"this_property": ["Our DFT code, r²SCAN+rVV10 single point with density of states, 2 runs (10 atoms, 4×4×4 k-mesh, 9×9×9 k-mesh for the density of states): 10 to 12 s each on 16 vCPUs (Intel Xeon).", "Of these, the runs added for the analysis of the shells (methods run: r²SCAN+rVV10) used 2.7 vCPU-minutes.", "Of these, the runs added for the analysis of the band edges (methods run: r²SCAN+rVV10) used 3.2 vCPU-minutes.", "A calculation may also rest on runs that weren't added for it."]}}